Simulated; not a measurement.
{"formula": "BaSr15Ca4", "space_group": "P4/mmm", "property": "electric field gradients and quadrupole couplings", "method": {"name": "r²SCAN", "program": "dft", "known_error": "In our tests on 74 crystals, none a known magnet or with a U, 83 quadrupole couplings lay typically 10% from the measured ones, but small ones can be far off, and in four salts with nearly degenerate d orbitals Fe's Mössbauer splittings were mostly 1.6 to 3 times too large."}, "caution": "Some of these results are doubtful; see the notes after them.", "values": {"sites": null}, "structure": {"cell": {"a": 6.011, "c": 30.211}, "sites": [["Ba", "1a", 0, 0, 0], ["Sr", "1c", 0.5, 0.5, 0], ["Sr", "2e", 0, 0.5, 0.5], ["Sr", "2h", 0.5, 0.5, 0.2069], ["Sr", "2h", 0.5, 0.5, 0.4025], ["Sr", "4i", 0, 0.5, 0.1076], ["Sr", "4i", 0, 0.5, 0.3048], ["Ca", "2g", 0, 0, 0.2062], ["Ca", "2g", 0, 0, 0.4025]], "relaxed_in": "r²SCAN", "starting_structure": "a calculated one from the Alexandria database"}, "ground_state": {"method": "r²SCAN", "program": "dft", "energy_above_hull_meV_per_atom": 23, "magnetic_order": "ferromagnetic"}, "notes_on_the_results": {"notes": ["The run for the nuclei lost most of the crystal's weak moments, so its values aren't those of the magnetic state.", "The gradients are for atoms at rest. Vzz is the tensor's principal value of largest size, in 10²¹ V/m², and η its asymmetry. C_Q is the size of eQVzz/h, for ¹³⁷Ba, which has spin 3/2 and Q = +236 mb (Stone, IAEA, INDC(NDS)-0833, 2021). A site's number counts its element's sites in the structure's order. None is given as a value, since a gradient at Ba didn't settle.", "The gradient at Ba didn't settle, since its Vzz of about −0.16 changes by 0.13 on a coarser mesh of k-points.", "Vzz at other sites: Sr1 −2.27, Sr2 +0.53, Sr3 +0.87, Sr4 +0.45, Sr5 +0.23 (with η = 0.83, so of unsure sign), Sr6 +0.46, Ca1 −0.05, Ca2 +0.02. Vzz at Sr2, Sr3, Sr5, Sr6 and Ca is unsure, since it changes much with the k-points.", "At another element's site that isn't called unsure, a coarser mesh of k-points may change the gradient by up to a quarter, or by 0.04 × 10²¹ V/m² where it is small.", "The remaining notes are on the crystal's structure and ground state.", "DFT often gives a metal weak moments that the real one lacks, so this one's may not be real."]}, "run_times": {"this_property": ["r²SCAN single point with electric field gradients, with its SCF unconverged (20 atoms, 256 k-points, spin-polarised): 10 min on 16 vCPUs (AMD EPYC).", "r²SCAN single point with electric field gradients, 2 runs (20 atoms, spin-polarised): 14 min (256 k-points) and 15 min (98 k-points) on 16 vCPUs (AMD EPYC).", "Together these used 10 vCPU-hours."]}}